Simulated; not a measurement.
{"formula": "Ag7Ge", "space_group": "Fm-3m", "property": "relaxed structure and formation energy", "method": {"name": "r²SCAN", "program": "dft", "known_error": "On alloys and other crystals with few anions or none in our tests, it missed measured formation enthalpies by 0.05 eV per atom and volumes by 1.5% on average. Its competing phases and elements may have used any of our builds. Put on one zero, their energies agreed within 0.13 meV per atom in nine of ten, but about one magnetic run in fifty ended in another state."}, "notes": ["A learned potential took the relaxation's first steps, and DFT finished it. No distortion of lower symmetry was looked for, except any that an order of spins or orbitals brings, so the crystal may be unstable against one.", "The hull is built from a list of measured and predicted phases of these elements, in the same method. Most of those were relaxed by a learned potential and then loosely by DFT, which in a few left the potential's cell as it was.", "In our tests the cohesive energies of 22 transition metals missed by 0.4 eV per atom on average, and a compound carries its elements' errors in proportion.", "The states at the Fermi level are averaged over about 0.1 eV.", "A label such as Ag1 counts that element's sites, in the structure's order.", "The formation energy is relative to fcc Ag and diamond Ge.", "Our list of phases has no other structure of this formula, so none was compared."], "values": {"formation_energy_eV_per_atom": 0.069, "energy_above_hull_meV_per_atom": 69, "cohesive_energy_eV_per_atom": 2.93, "band_gap_eV": 0.0, "states_at_fermi_level_per_eV_per_atom": 0.27, "unenhanced_sommerfeld_coefficient_mJ_per_K2_per_mol_of_atoms": 0.65, "density_g_per_cm3": 9.92, "volume_Å3_per_atom": 17.31, "magnetic_order": "none", "dimensions_of_bonding": 3, "is_polar": false, "nearest_neighbours_Å": {"Ag–Ag": 2.9, "Ag–Ge": 2.9}, "neighbours": {"Ag1": "12 Ag at 2.90 Å [cuboctahedron]", "Ag2": "10 Ag at 2.90 Å and 2 Ge at 2.90 Å [cuboctahedron]", "Ge": "12 Ag at 2.90 Å [cuboctahedron]"}, "lowest_mixture_of_other_formulas": [{"formula": "Ag", "share_of_atoms": 0.875}, {"formula": "Ge", "share_of_atoms": 0.125}], "energy_above_that_mixture_meV_per_atom": 69}, "structure": {"cell": {"a": 8.213}, "sites": [["Ag", "4a", 0, 0, 0], ["Ag", "24d", 0, 0.25, 0.25], ["Ge", "4b", 0.5, 0.5, 0.5]], "relaxed_in": "r²SCAN", "before_relaxation": {"source": "a guess, made by putting other elements into a known structure and scaling its cell", "space_group": "Fm-3m", "cell": {"a": 8.295}, "sites": [["Ag", "4a", 0, 0, 0], ["Ag", "24d", 0, 0.25, 0.25], ["Ge", "4b", 0.5, 0.5, 0.5]]}}, "notes_on_the_results": {"notes": ["No lower state came from starting with parallel or opposed spins."]}, "run_times": {"relaxation_and_ground_state": ["The learned potential PET-MAD, first guess at the structure, which DFT may not use (8 atoms): 10 s on 4 vCPUs (AMD EPYC).", "r²SCAN single point, 8 runs: from 6 s (8 atoms, 6×6×6 k-mesh, light settings) to 20 s (16 atoms, 108 k-points, spin-polarised, light settings) on 4 vCPUs, summing to 80 s.", "r²SCAN relaxation (8 atoms, 7×7×7 k-mesh, 5 steps): 9 s on 4 vCPUs (AMD EPYC).", "r²SCAN single point with band energies (8 atoms, 7×7×7 k-mesh, bands at 72 k-points): 10 s on 4 vCPUs (AMD EPYC).", "Together these used 7.3 vCPU-minutes."]}}